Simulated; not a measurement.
{"material": "amorphous SiO₂/largely crystalline HfO₂ with an oxide layer of 75% Be and 25% Tb", "family": "dipole layers between amorphous silica and largely crystalline hafnia", "design": {"dopant": "Be", "codopant": "Tb", "share": 25}, "added_cations_1e14_per_cm2": {"Be": 5.44, "Tb": 1.81}, "method": "Learned potentials made this structure. NEP89 quenched the two films, and PET-MAD relaxed them, and then, with every mass set to 25 u, melted the middle of the stack at 5000 K, held it at 3200 K for 4.5 ps, cooled it to 1400 K in 9 ps and then to 100 K, and relaxed it. r²SCAN in our DFT code at 500 eV (PAW, Γ point, dipole correction) then relaxed it for up to 12 steps, towards 0.12 eV/Å. Atoms tagged 0 stayed where the potentials put them, and those tagged 2 moved as one body. The undoped stacks' and crystalline oxides' values were calculated beforehand in our DFT code, with the same PAW files. A threshold shift is the vacuum step of a blank, which is the same stack with a layer of HfO₂, less this stack's. The learned potential is poor for open 4f shells, so it melted Y in place of Tb, and only the DFT relaxation tells the two apart. There Tb is trivalent, with its 4f electrons held in the core, so their levels are left out of the gap.", "check_against_measurements": "This method missed its check: for six elements, differences between mean shifts were 0.32 V off, where 0.25 was allowed and predicting no change gives 0.44. That supports a large change's direction, and not its size. The other quantities are unchecked. No measured shift was compared for Be. No measured shift was compared for Tb.", "limits": "There is no silicon channel, gate metal or fixed charge, and the layer was put at the interface by hand. The potentials have no explicit long-range electrostatics. PET-MAD's energies favour large dipoles more than r²SCAN's do, so it probably exaggerates differences between layers. The slab's free faces can set its gap. The melt's height is fixed by an assumed volume for each oxide, which the added thickness mostly repeats.", "note": "This is one small glass. Its step scatters from glass to glass by 0.6 to 1.2 V, depending on the layer, so only the mean of many is a prediction. A state's shares are as our DFT code divides it among the atoms, and another division would give other shares.", "caution": "Some of these results are doubtful; see the notes after them.", "zero_of_the_shifts": "The blank only adds HfO₂ to HfO₂, which should shift nothing, yet its vacuum step lies 0.26 ± 0.05 V from that of the stack with no layer, for an unknown cause. So the zero of these shifts is unsure by about that much, and those from the blank were mostly more negative than the measured ones. This layer's mean shift is negative from the blank and positive from the stack with no layer, so the calculation doesn't show which way it moves a threshold.", "threshold_shift_of_all_cells_V": {"mean": -0.131, "standard_error": 0.073, "cells": 128, "mean_from_the_stack_with_no_layer": 0.133}, "r2SCAN": {"vacuum_step_hafnia_less_silica_eV": -0.642, "slab_gap_eV": 4.297, "highest_filled_state_shares": {"Si": 0.0, "O": 0.94, "Hf": 0.04, "Be": 0.01, "Tb": 0.0}, "lowest_empty_state_shares": {"Si": 0.0, "O": 0.4, "Hf": 0.6, "Be": 0.0, "Tb": 0.0}, "threshold_shift_V": -0.625, "largest_force_left_eV_per_angstrom": 0.102, "dopants": {"Be": {"effective_coordination_number": 3.01, "oxygen_bond_angstrom": 1.562, "share_of_its_oxygens_on_Si": 0.6, "share_of_its_oxygens_on_Hf": 0.4}, "Tb": {"effective_coordination_number": 5.47, "oxygen_bond_angstrom": 2.297, "share_of_its_oxygens_on_Si": 0.62, "share_of_its_oxygens_on_Hf": 0.38}}, "Si_O_Si_bridges": 42, "oxygens_on_one_Si": 12, "O_O_bonds": 0}, "structure_from_the_learned_potentials": {"cell_angstrom": [10.5, 10.5, 28.0], "elements": "Si O Si O O O O O O Si O O Si O O O Si O O O Si O O O Si O O O O O Si O Si Si Si Si Si Si O O O O O Si Si O O O Si O O Si O Si Si O O Si O Si O O O O Si O O O O O Si O O O O Hf O O O O Hf O O Hf O Hf Hf O O O O O Hf O Hf O Hf O Hf Hf Hf O Hf O Hf O Hf O Hf O O Hf O O Hf O Hf O O O O O O Hf Hf Hf Hf O O O O Hf O O O O O O O O O Hf O O O O O O Be O Tb Be Be Be O O Tb Be Be O O", "tags": "11010110011110111000000011111010111100011100100100101001100110111001000112222112122212121111211211121212221122211211221112111221122222221111221211111111111111111", "positions_angstrom": [[8.006, 3.179, 11.94], [6.657, 2.824, 12.844], [9.562, 9.841, 6.597], [0.388, 6.796, 11.928], [8.583, 8.67, 5.989], [9.387, 2.966, 12.687], [1.442, 3.825, 12.37], [3.155, 3.699, 8.152], [9.185, 4.072, 5.892], [4.785, 4.97, 13.764], [1.252, 1.218, 11.889], [0.162, 9.397, 11.521], [7.61, 8.114, 9.872], [2.905, 9.26, 7.884], [4.165, 7.565, 9.344], [5.58, 3.408, 9.862], [2.887, 8.559, 9.33], [1.441, 1.63, 7.587], [7.373, 2.01, 6.071], [2.531, 6.176, 7.602], [7.741, 3.559, 6.523], [5.068, 5.57, 7.882], [2.299, 7.861, 5.661], [6.284, 1.317, 8.343], [0.999, 10.299, 12.616], [1.15, 2.969, 9.851], [9.18, 7.747, 10.095], [3.35, 2.508, 10.991], [7.34, 0.393, 13.18], [8.574, 0.166, 7.614], [6.573, 9.766, 12.228], [7.752, 3.458, 8.179], [3.679, 9.327, 11.899], [6.863, 2.593, 9.246], [4.32, 3.756, 10.771], [6.611, 1.706, 14.028], [7.122, 0.737, 7.086], [2.515, 6.272, 5.984], [0.587, 4.054, 7.607], [2.449, 9.573, 12.911], [5.291, 1.086, 14.716], [3.558, 5.13, 10.098], [2.121, 0.061, 5.683], [1.067, 1.28, 6.018], [7.174, 6.117, 12.184], [4.037, 5.784, 5.507], [10.129, 0.573, 5.684], [1.456, 7.816, 9.793], [3.575, 5.255, 8.436], [0.416, 9.106, 7.108], [6.562, 9.99, 16.598], [7.108, 8.424, 6.688], [7.759, 4.765, 11.528], [5.492, 5.781, 6.321], [1.964, 9.177, 6.558], [7.194, 9.472, 10.689], [5.02, 10.216, 12.073], [1.657, 3.068, 8.324], [7.347, 8.009, 8.247], [1.74, 2.612, 11.32], [6.588, 6.96, 10.748], [6.373, 9.893, 6.528], [3.115, 9.729, 10.42], [4.019, 7.704, 11.852], [0.154, 7.97, 10.792], [0.985, 2.749, 5.309], [1.237, 5.369, 5.436], [7.81, 2.322, 10.534], [6.233, 7.219, 6.055], [6.572, 4.59, 5.995], [0.334, 4.105, 6.007], [8.438, 6.874, 12.895], [0.713, 6.838, 19.056], [2.497, 8.211, 20.87], [0.734, 3.277, 22.685], [4.246, 7.097, 21.157], [5.992, 5.69, 20.671], [0.867, 1.634, 18.908], [4.216, 1.511, 19.075], [7.75, 0.47, 22.622], [6.036, 0.324, 18.509], [4.242, 3.281, 22.683], [0.741, 0.468, 22.628], [4.24, 1.846, 21.158], [2.315, 6.922, 17.034], [0.746, 7.094, 21.163], [9.406, 5.558, 18.42], [7.738, 3.28, 22.681], [9.015, 4.478, 16.568], [9.528, 7.086, 17.098], [0.72, 9.608, 19.008], [4.197, 6.493, 18.943], [9.488, 4.43, 22.258], [10.199, 5.185, 13.96], [6.105, 5.747, 18.517], [2.484, 0.434, 20.673], [9.543, 0.354, 18.592], [3.522, 5.902, 14.077], [7.703, 2.965, 17.268], [2.488, 4.429, 22.258], [2.587, 0.316, 18.515], [5.99, 2.962, 20.863], [0.706, 8.28, 17.536], [4.239, 5.721, 22.625], [0.736, 1.844, 21.156], [4.252, 8.529, 22.685], [7.784, 8.332, 17.138], [0.601, 4.378, 18.334], [5.991, 4.431, 22.252], [7.746, 8.53, 22.683], [5.997, 8.214, 20.862], [4.026, 8.172, 16.961], [0.463, 3.274, 15.185], [9.489, 5.69, 20.678], [2.35, 5.576, 18.514], [2.64, 1.62, 16.842], [9.499, 9.682, 22.254], [9.5, 8.212, 20.87], [5.738, 4.289, 17.234], [9.7, 9.631, 16.947], [7.804, 9.632, 18.74], [0.751, 8.527, 22.691], [2.894, 4.07, 17.306], [4.376, 2.903, 16.514], [0.989, 2.811, 17.068], [7.741, 1.846, 21.152], [5.999, 9.679, 22.253], [7.77, 4.38, 18.756], [4.496, 9.029, 15.356], [5.994, 0.437, 20.671], [7.737, 5.722, 22.63], [7.746, 7.097, 21.158], [4.243, 0.47, 22.627], [2.487, 2.958, 20.873], [9.495, 0.437, 20.667], [2.482, 5.686, 20.675], [2.3, 9.422, 17.027], [4.407, 9.529, 18.43], [7.773, 6.918, 18.972], [5.938, 1.857, 17.209], [0.74, 5.719, 22.635], [2.498, 9.679, 22.259], [7.789, 1.672, 18.972], [9.488, 2.964, 20.865], [4.432, 4.471, 12.21], [6.163, 5.784, 13.405], [8.247, 8.573, 15.13], [0.184, 10.437, 13.954], [9.93, 4.468, 15.314], [4.836, 3.734, 14.77], [9.01, 0.225, 15.135], [7.765, 7.96, 13.882], [9.851, 6.248, 12.987], [5.447, 10.19, 15.464], [6.006, 7.246, 17.105], [9.538, 1.775, 17.061], [2.444, 5.911, 12.302], [4.904, 7.301, 10.626], [0.126, 3.688, 13.42], [7.694, 2.102, 15.177], [6.606, 8.411, 13.036]]}, "structure_after_r2SCAN": {"cell_angstrom": [10.5, 10.5, 28.0], "elements": "Si O Si O O O O O O Si O O Si O O O Si O O O Si O O O Si O O O O O Si O Si Si Si Si Si Si O O O O O Si Si O O O Si O O Si O Si Si O O Si O Si O O O O Si O O O O O Si O O O O Hf O O O O Hf O O Hf O Hf Hf O O O O O Hf O Hf O Hf O Hf Hf Hf O Hf O Hf O Hf O Hf O O Hf O O Hf O Hf O O O O O O Hf Hf Hf Hf O O O O Hf O O O O O O O O O Hf O O O O O O Be O Tb Be Be Be O O Tb Be Be O O", "tags": "11010110011110111000000011111010111100011100100100101001100110111001000112222112122212121111211211121212221122211211221112111221122222221111221211111111111111111", "positions_angstrom": [[8.211, 3.103, 11.79], [6.864, 2.753, 12.688], [9.562, 9.841, 6.597], [0.57, 6.71, 11.752], [8.583, 8.67, 5.989], [9.6, 2.98, 12.544], [1.7, 3.634, 12.34], [3.155, 3.699, 8.152], [9.185, 4.072, 5.892], [5.053, 4.848, 13.727], [1.496, 1.036, 11.686], [0.236, 9.297, 11.512], [7.682, 8.062, 9.838], [2.905, 9.26, 7.884], [4.196, 7.494, 9.296], [5.724, 3.43, 9.903], [2.947, 8.519, 9.3], [1.441, 1.63, 7.587], [7.373, 2.01, 6.071], [2.531, 6.176, 7.602], [7.741, 3.559, 6.523], [5.068, 5.57, 7.882], [2.299, 7.861, 5.661], [6.284, 1.317, 8.343], [1.169, 10.198, 12.52], [1.2, 2.942, 9.853], [9.254, 7.702, 10.029], [3.511, 2.439, 10.834], [7.484, 0.312, 13.09], [8.574, 0.166, 7.614], [6.707, 9.661, 12.184], [7.752, 3.458, 8.179], [3.806, 9.141, 11.907], [6.927, 2.554, 9.243], [4.417, 3.748, 10.746], [6.83, 1.682, 13.907], [7.122, 0.737, 7.086], [2.515, 6.272, 5.984], [0.587, 4.054, 7.607], [2.55, 9.38, 12.888], [5.551, 1.025, 14.669], [3.658, 5.113, 10.098], [2.121, 0.061, 5.683], [1.067, 1.28, 6.018], [7.358, 5.978, 12.002], [4.037, 5.784, 5.507], [10.129, 0.573, 5.684], [1.474, 7.854, 9.632], [3.575, 5.255, 8.436], [0.416, 9.106, 7.108], [7.077, 9.848, 16.26], [7.108, 8.424, 6.688], [7.93, 4.655, 11.295], [5.492, 5.781, 6.321], [1.964, 9.177, 6.558], [7.269, 9.424, 10.628], [5.135, 10.04, 12.113], [1.657, 3.068, 8.324], [7.347, 8.009, 8.247], [1.927, 2.48, 11.226], [6.687, 6.865, 10.663], [6.373, 9.893, 6.528], [3.255, 9.613, 10.444], [4.112, 7.518, 11.837], [0.248, 7.915, 10.692], [0.985, 2.749, 5.309], [1.237, 5.369, 5.436], [7.968, 2.191, 10.43], [6.233, 7.219, 6.055], [6.572, 4.59, 5.995], [0.334, 4.105, 6.007], [8.648, 6.675, 12.717], [1.173, 6.679, 18.754], [2.965, 8.049, 20.561], [1.202, 3.116, 22.376], [4.714, 6.936, 20.848], [6.459, 5.529, 20.362], [1.31, 1.477, 18.598], [4.632, 1.381, 18.724], [8.218, 0.309, 22.313], [6.522, 0.109, 18.24], [4.71, 3.12, 22.374], [1.208, 0.307, 22.319], [4.707, 1.685, 20.85], [2.741, 6.724, 16.723], [1.214, 6.933, 20.854], [9.857, 5.415, 18.154], [8.205, 3.118, 22.372], [9.368, 4.4, 16.313], [10.004, 6.918, 16.799], [1.196, 9.454, 18.704], [4.647, 6.343, 18.616], [9.956, 4.268, 21.949], [10.704, 5.212, 13.799], [6.554, 5.59, 18.225], [2.952, 0.272, 20.364], [10.001, 0.202, 18.299], [3.868, 5.804, 14.221], [8.109, 2.853, 17.06], [2.956, 4.268, 21.949], [3.035, 0.127, 18.206], [6.457, 2.8, 20.554], [1.16, 8.122, 17.238], [4.706, 5.559, 22.316], [1.204, 1.682, 20.847], [4.72, 8.368, 22.376], [8.26, 8.131, 16.858], [1.026, 4.225, 18.01], [6.459, 4.269, 21.943], [8.213, 8.368, 22.374], [6.464, 8.052, 20.553], [4.468, 7.962, 16.638], [0.799, 3.209, 14.946], [9.957, 5.528, 20.368], [2.799, 5.403, 18.209], [3.028, 1.406, 16.527], [9.967, 9.521, 21.945], [9.967, 8.05, 20.561], [6.184, 4.072, 17.039], [10.126, 9.466, 16.682], [8.256, 9.45, 18.454], [1.218, 8.365, 22.382], [3.318, 3.839, 17.08], [4.799, 2.608, 16.364], [1.416, 2.64, 16.791], [8.209, 1.684, 20.843], [6.466, 9.518, 21.944], [8.231, 4.238, 18.548], [4.94, 8.878, 15.065], [6.461, 0.276, 20.362], [8.205, 5.561, 22.321], [8.213, 6.935, 20.848], [4.71, 0.309, 22.318], [2.955, 2.796, 20.564], [9.962, 0.275, 20.358], [2.95, 5.524, 20.366], [2.77, 9.224, 16.728], [4.884, 9.361, 18.086], [8.232, 6.772, 18.656], [6.428, 1.662, 17.02], [1.208, 5.557, 22.326], [2.965, 9.518, 21.95], [8.273, 1.5, 18.706], [9.956, 2.803, 20.556], [4.48, 4.386, 12.227], [6.393, 5.636, 13.243], [8.718, 8.361, 14.86], [0.427, 10.53, 13.858], [10.347, 4.448, 15.14], [5.217, 3.566, 14.647], [9.201, 0.122, 14.986], [8.063, 7.8, 13.686], [10.085, 6.156, 12.807], [5.859, 10.047, 15.247], [6.468, 7.069, 16.785], [9.947, 1.63, 16.772], [2.494, 5.748, 12.599], [4.92, 7.117, 10.565], [0.401, 3.549, 13.31], [7.98, 2.084, 14.972], [6.866, 8.291, 12.942]]}, "notes_on_the_results": {"known_limit": "Where our DFT code holds a lanthanide's 4f shell in the core, it uses pslibrary's PAW files with an added f projector. That projector was set by agreement with VASP, so a repeat in VASP isn't wholly independent. "}, "run_times": ["melt and quench of 2 cells with the learned potential PET-MAD, 64 runs (161 atoms): 2,638 to 6,477 s each on 4 vCPUs (AMD EPYC, Intel Xeon).", "r²SCAN relaxation in our DFT code, 128 runs (161 atoms): 132 to 972 s each on 16 vCPUs (AMD EPYC, Intel Xeon).", "HSE06 single point in our DFT code, 4 runs (161 atoms): 801 to 875 s each on 16 vCPUs (AMD EPYC, Intel Xeon)."]}